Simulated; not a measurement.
{"subject": "A step of wet etching: the Si–N bond of Si(NHSiH₃)₂(NH₂)–NH₂, attacked in water by H₂PO₄⁻, with 3 further water molecules", "context": "The cluster is a free molecule that stands for one site of silicon nitride, with no lattice to hold it. The etchant is met in hot phosphoric acid. Clusters and etchants are crossed systematically, so this needn't be a workable etch, and one step's rate isn't a film's etch rate.", "cluster_smiles": "N[Si:1](N[SiH3])(N[SiH3])[NH2:2]", "etchant_smiles": "[O-:3]P(O)(O)=O", "numbered_atoms": "1 is the centre, 2 leaves it, and 3 or an atom like it attacks. Protons on N, O, S and halogens are free to move, so the names are of the starting forms.", "total_charge": -1, "method": {"search": "A learned potential (OrbMol-v2), with a correction for the solvent that we fitted to DFT, searched at random for the complexes, intermediates and saddles, with protons passing directly or by way of the other molecules. It kept only paths on which the named etchant breaks the named bond, though a water may bind the centre too, and which leave the cluster's other bonds whole. So an attack by another of the molecules, on another bond or on a capping group may be faster. Most of that search ran on a quicker network that we taught to copy the potential, which then refined the lowest. All structures are closed shells, so no path by way of radicals, or of the solid's own electrons and holes, was searched.", "structures_and_vibrations": "B3LYP-D4 in PySCF, in a C-PCM continuum of water with SMD's radii (but at least 2 Å for metals), then converged the lowest candidates, followed each saddle downhill to both its ends by relaxations in short steps, and gave the vibrations, by differences of its forces. Its basis is def2-SVP on H to F, and def2-TZVP on heavier atoms without the main groups' f functions, with diffuse functions on N, chalcogens and halogens. Every structure, vibration and energy here is from DFT or beyond. ", "energies": "Final energies are single points by PySCF, in the def2-TZVPD basis with density fitting, in SMD's continuum of water at 25 °C, with SMD18's radii for Br and I and at least 2 Å for each metal. Elements past Kr have def2's scalar-relativistic core potentials, and there is no other relativity, no spin–orbit coupling and no counterpoise correction. The second continuum is C-PCM, with 1.2 times the van der Waals radii (1.32 Å for H, and at least 2.4 Å for metals) and no surface tensions. The values in a vacuum are on the same structures. There most ions with two or more negative charges don't bind their last electrons, which only the basis holds in. CCSD(T) is a composite estimate of its basis limit in a vacuum, with ωB97M-V's solvation energy added: Hartree–Fock in quadruple zeta, MP2's correlation extrapolated from triple and quadruple zeta (both by PySCF), and Psi4's DLPNO-CCSD(T) less its local MP2 in triple zeta, with its normal cut-offs, but for a tight one on pairs and looser ones on triples. The bases are jun-cc-pV(n+d)Z for H, B to F and Al to Cl, cc-pwCVnZ for the d block, and aug-cc-pwCVnZ less its highest diffuse shell for the heavier p block, with core potentials from Cu on. The d block's outer cores and the heavier p block's d shells are correlated, and other cores are frozen. On 14 small reactions of ours, the local approximation was 0.014 eV (0.6% of their mean size) from canonical CCSD(T) on average, and at most 0.04 eV (3%), and bound every complex a little too weakly.", "charges_and_bond_orders": "Charges, Wiberg's bond orders (both in intrinsic atomic orbitals) and frontier levels are ωB97M-V's in SMD. Atoms are numbered by their lines in that point's own structure, and angles are in degrees.", "free_energies": "A free energy adds to each method's energy the zero-point and thermal terms of a rigid rotor and harmonic oscillator, with Grimme's free-rotor entropy for soft modes, at 1 mol/L. Each state is the lowest arrangement that was found for it, with no symmetry number or entropy of conformers, so values are for one bond. Changes of conformer and of hydrogen bonds, the moves of protons away from an intermediate's centre or within the reactants' and products' complexes, and a metal's uptake of water are all taken to be fast.", "barriers_and_rates": "The barrier is the largest rise in free energy along the path, from the separate reactants, their complex, or any intermediate that is reached before that rise's top. B3LYP-D4, with estimated thermal terms, judges which minima off the path are so reached. But where such a minimum seemed deep enough to raise the barrier, and its way in lay within about 30 kJ/mol of that top, ωB97M-V at 25 °C settles it for all methods. Every method's barrier is along the path that is lowest by ωB97M-V, which needn't be its own lowest. Rates are Eyring's, with no tunnelling or recrossing. The continuum is that of pure water at 25 °C at every temperature, which is a rough stand-in for a hot or concentrated bath, and its own entropy is counted in the energy. Bringing molecules together costs a gas's entropy here, so a barrier from the separate reactants probably grows too fast with temperature, by roughly 15 kJ/mol in 100 K, and these rates give no reliable activation energy."}, "known_errors": "These calculations missed their check against measurements, in every method. On 31 measured rates of molecules in water, ωB97M-V's barriers are 13 kJ/mol (17%) off on average, which is over a hundredfold in rate. It orders 49 of 53 clearly different pairs of molecules' rates rightly, but its differences are about as far off as the measured ones are large. Against 19 etch rates of Si, Ge and their compounds, each taken as one site's barrier, it's 27 kJ/mol (30%) off, and orders only 16 of 21 clear pairs rightly, so it doesn't predict selectivities. Its 22 activation energies are 30 kJ/mol (51%) too low on average. No molecule tested an oxidation, fluoride's attack on Si, or any bond of Si or Ge but Si–O, and nothing tested HfO₂, ZrO₂, a low-k film or any III–V compound but AlN. For Si–N bonds, ωB97M-V's barriers are 38 kJ/mol (40%) too low on average against six etch rates of silicon nitride, and they wrongly make it faster than silica in dilute HF. In our own tests, three new searches in place of the one, with an earlier and less thorough way of following them up, moved 102 barriers by 4 kJ/mol (6%) on average, 13 of them by over 10, and by at most 26. Converging and vibrating the structures again in a triple-zeta basis on every atom moved 21 smaller cases' barriers by 1.2 kJ/mol (1.4%) on average, and by at most 4. The forces leave out the grid's response. Adding it, on a finer grid, moved 34 structures' free energies by 0.3 kJ/mol on average (0.4% of a typical barrier), and by at most 3.", "separate_reactants": {"about": "The zero of every level is the cluster alone at 1 mol/L, and the etchant together with its waters at 1 mol/L, each in the continuum.", "cluster": {"centre": "Si2", "centre's_charge": 1.74, "centre's_neighbours": [{"atoms": "Si2–N3", "group": "NH₂, which leaves", "length_ang": 1.723, "bond_order": 0.78, "charge": -1.05, "hydrogen_bonds_accepted": 0}, {"atoms": "Si2–N1", "group": "NH₂", "length_ang": 1.717, "bond_order": 0.82, "charge": -1.05, "hydrogen_bonds_accepted": 0, "angle_from_the_leaving_atom": 124}, {"atoms": "Si2–N4", "group": "NH(Si)", "length_ang": 1.727, "bond_order": 0.76, "charge": -1.2, "hydrogen_bonds_accepted": 0, "angle_from_the_leaving_atom": 103}, {"atoms": "Si2–N6", "group": "NH(Si)", "length_ang": 1.727, "bond_order": 0.76, "charge": -1.2, "hydrogen_bonds_accepted": 0, "angle_from_the_leaving_atom": 103}], "highest_filled_eV": -9.36, "lowest_empty_eV": 0.837}, "etchant_with_its_waters": {"molecules": "H₂PO₄⁻ + 3 H₂O", "highest_filled_eV": -10.132}}, "mechanism": "associative: the centre takes a new group, and the bond breaks afterwards", "lowest_path_found": [{"point": "the reactants' complex", "molecules": "Si₃H₁₃N₄⁺ + HPO₄²⁻ + 3 H₂O", "free_energy_at_25_C_kJ_per_mol": {"PBE0-D3(BJ)": 10.4, "r²SCAN-D4": 12.9, "LC-ωPBE-D3(BJ)": 13.1}, "centre": "Si2", "centre's_charge": 1.77, "centre's_neighbours": [{"atoms": "Si2–N7", "group": "NH₃, which leaves", "length_ang": 1.821, "bond_order": 0.58, "charge": -0.82, "hydrogen_bonds_accepted": 0}, {"atoms": "Si2–N1", "group": "NH₂", "length_ang": 1.717, "bond_order": 0.82, "charge": -1.01, "hydrogen_bonds_accepted": 1, "angle_from_the_leaving_atom": 103}, {"atoms": "Si2–N3", "group": "NH(Si)", "length_ang": 1.691, "bond_order": 0.83, "charge": -1.2, "hydrogen_bonds_accepted": 0, "angle_from_the_leaving_atom": 106}, {"atoms": "Si2–N5", "group": "NH(Si)", "length_ang": 1.707, "bond_order": 0.82, "charge": -1.19, "hydrogen_bonds_accepted": 0, "angle_from_the_leaving_atom": 108}]}, {"point": "saddle 1", "what": "Between the two ends of its descents, Si2–O8 forms.", "unstable_mode_per_cm": "80i", "that_mode_mostly_changes": ["Si2–O8"], "free_energy_at_25_C_kJ_per_mol": {"PBE0-D3(BJ)": 31.2, "r²SCAN-D4": 31.0, "LC-ωPBE-D3(BJ)": 25.5}, "centre": "Si2", "centre's_charge": 1.73, "centre's_neighbours": [{"atoms": "Si2–N7", "group": "NH₂, which leaves", "length_ang": 1.723, "bond_order": 0.81, "charge": -0.99, "hydrogen_bonds_accepted": 1}, {"atoms": "Si2–N1", "group": "NH₃", "length_ang": 1.852, "bond_order": 0.54, "charge": -0.79, "hydrogen_bonds_accepted": 0, "angle_from_the_leaving_atom": 109}, {"atoms": "Si2–N3", "group": "NH(Si)", "length_ang": 1.743, "bond_order": 0.75, "charge": -1.19, "hydrogen_bonds_accepted": 0, "angle_from_the_leaving_atom": 101}, {"atoms": "Si2–N5", "group": "NH(Si)", "length_ang": 1.706, "bond_order": 0.84, "charge": -1.16, "hydrogen_bonds_accepted": 0, "angle_from_the_leaving_atom": 130}, {"atoms": "Si2–O8", "group": "O(P)", "length_ang": 2.391, "bond_order": 0.17, "charge": -1.02, "hydrogen_bonds_accepted": 1, "angle_from_the_leaving_atom": 79}]}, {"point": "intermediate 1", "what": "an adduct", "molecules": "Si₃H₁₄PN₄O₄⁻ + 3 H₂O", "free_energy_at_25_C_kJ_per_mol": {"PBE0-D3(BJ)": -27.4, "r²SCAN-D4": -28.5, "LC-ωPBE-D3(BJ)": -35.8}, "note": "It's the same molecule as intermediate 2, but for its conformer and any protons away from the centre, with a like group named as the one that leaves. So no saddle need be crossed between them.", "centre": "Si2", "centre's_charge": 1.71, "centre's_neighbours": [{"atoms": "Si2–N7", "group": "NH₂, which leaves", "length_ang": 1.754, "bond_order": 0.74, "charge": -1.0, "hydrogen_bonds_accepted": 1}, {"atoms": "Si2–N1", "group": "NH₃", "length_ang": 2.057, "bond_order": 0.39, "charge": -0.77, "hydrogen_bonds_accepted": 0, "angle_from_the_leaving_atom": 87}, {"atoms": "Si2–N3", "group": "NH(Si)", "length_ang": 1.742, "bond_order": 0.74, "charge": -1.18, "hydrogen_bonds_accepted": 0, "angle_from_the_leaving_atom": 118}, {"atoms": "Si2–N5", "group": "NH(Si)", "length_ang": 1.741, "bond_order": 0.75, "charge": -1.18, "hydrogen_bonds_accepted": 0, "angle_from_the_leaving_atom": 122}, {"atoms": "Si2–O8", "group": "O(P)", "length_ang": 1.783, "bond_order": 0.5, "charge": -0.98, "hydrogen_bonds_accepted": 0, "angle_from_the_leaving_atom": 94}], "imaginary_modes_counted_as_real_per_cm": ["24i"]}, {"point": "intermediate 2", "what": "an adduct", "molecules": "Si₃H₁₄PN₄O₄⁻ + 3 H₂O", "free_energy_at_25_C_kJ_per_mol": {"PBE0-D3(BJ)": -22.7, "r²SCAN-D4": -25.8, "LC-ωPBE-D3(BJ)": -29.1}, "note": "It's the same molecule as intermediate 1, but for its conformer and any protons away from the centre, with a like group named as the one that leaves. So no saddle need be crossed between them.", "centre": "Si2", "centre's_charge": 1.71, "centre's_neighbours": [{"atoms": "Si2–N7", "group": "NH₃, which leaves", "length_ang": 2.058, "bond_order": 0.39, "charge": -0.77, "hydrogen_bonds_accepted": 0}, {"atoms": "Si2–N1", "group": "NH₂", "length_ang": 1.75, "bond_order": 0.75, "charge": -1.01, "hydrogen_bonds_accepted": 1, "angle_from_the_leaving_atom": 87}, {"atoms": "Si2–N3", "group": "NH(Si)", "length_ang": 1.743, "bond_order": 0.74, "charge": -1.18, "hydrogen_bonds_accepted": 0, "angle_from_the_leaving_atom": 88}, {"atoms": "Si2–N5", "group": "NH(Si)", "length_ang": 1.742, "bond_order": 0.75, "charge": -1.18, "hydrogen_bonds_accepted": 0, "angle_from_the_leaving_atom": 88}, {"atoms": "Si2–O10", "group": "O(P)", "length_ang": 1.782, "bond_order": 0.5, "charge": -0.98, "hydrogen_bonds_accepted": 0, "angle_from_the_leaving_atom": 178}]}, {"point": "saddle 2", "what": "Between the two ends of its descents, H17 moves from O8 to N1.", "unstable_mode_per_cm": "862i", "that_mode_mostly_changes": ["N1–H17", "O8–H17"], "free_energy_at_25_C_kJ_per_mol": {"PBE0-D3(BJ)": -21.4, "r²SCAN-D4": -25.2, "LC-ωPBE-D3(BJ)": -26.4}, "centre": "Si2", "centre's_charge": 1.72, "centre's_neighbours": [{"atoms": "Si2–N7", "group": "NH₃, which leaves", "length_ang": 2.062, "bond_order": 0.39, "charge": -0.77, "hydrogen_bonds_accepted": 0}, {"atoms": "Si2–N1", "group": "NH₂", "length_ang": 1.803, "bond_order": 0.64, "charge": -0.92, "hydrogen_bonds_accepted": 1, "angle_from_the_leaving_atom": 88}, {"atoms": "Si2–N3", "group": "NH(Si)", "length_ang": 1.73, "bond_order": 0.78, "charge": -1.17, "hydrogen_bonds_accepted": 0, "angle_from_the_leaving_atom": 88}, {"atoms": "Si2–N5", "group": "NH(Si)", "length_ang": 1.729, "bond_order": 0.78, "charge": -1.17, "hydrogen_bonds_accepted": 0, "angle_from_the_leaving_atom": 88}, {"atoms": "Si2–O12", "group": "O(P)", "length_ang": 1.774, "bond_order": 0.52, "charge": -0.99, "hydrogen_bonds_accepted": 0, "angle_from_the_leaving_atom": 178}], "other_changing_bonds": [{"atoms": "N1–H17", "length_ang": 1.364, "bond_order": 0.36}, {"atoms": "O8–H17", "length_ang": 1.16, "bond_order": 0.48}], "other_imaginary_modes_counted_as_real_per_cm": ["27i"]}, {"point": "intermediate 3", "what": "an adduct", "molecules": "Si₃H₁₄PN₄O₄⁻ + 3 H₂O", "free_energy_at_25_C_kJ_per_mol": {"PBE0-D3(BJ)": -26.9, "r²SCAN-D4": -31.9, "LC-ωPBE-D3(BJ)": -34.0}, "centre": "Si2", "centre's_charge": 1.73, "centre's_neighbours": [{"atoms": "Si2–N7", "group": "NH₃, which leaves", "length_ang": 1.973, "bond_order": 0.45, "charge": -0.77, "hydrogen_bonds_accepted": 0}, {"atoms": "Si2–N1", "group": "NH₃", "length_ang": 1.974, "bond_order": 0.45, "charge": -0.77, "hydrogen_bonds_accepted": 0, "angle_from_the_leaving_atom": 175}, {"atoms": "Si2–N3", "group": "NH(Si)", "length_ang": 1.733, "bond_order": 0.77, "charge": -1.18, "hydrogen_bonds_accepted": 0, "angle_from_the_leaving_atom": 91}, {"atoms": "Si2–N5", "group": "NH(Si)", "length_ang": 1.733, "bond_order": 0.78, "charge": -1.18, "hydrogen_bonds_accepted": 0, "angle_from_the_leaving_atom": 93}, {"atoms": "Si2–O12", "group": "O(P)", "length_ang": 1.667, "bond_order": 0.67, "charge": -1.01, "hydrogen_bonds_accepted": 0, "angle_from_the_leaving_atom": 88}]}, {"point": "saddle 3", "what": "Between the two ends of its descents, Si2–N7 breaks.", "unstable_mode_per_cm": "110i", "that_mode_mostly_changes": ["Si2–N7"], "free_energy_at_25_C_kJ_per_mol": {"PBE0-D3(BJ)": -6.0, "r²SCAN-D4": -9.7, "LC-ωPBE-D3(BJ)": -10.8}, "centre": "Si2", "centre's_charge": 1.79, "centre's_neighbours": [{"atoms": "Si2–N7", "group": "NH₃, which leaves", "length_ang": 2.614, "bond_order": 0.14, "charge": -0.82, "hydrogen_bonds_accepted": 0}, {"atoms": "Si2–N1", "group": "NH₃", "length_ang": 1.88, "bond_order": 0.52, "charge": -0.78, "hydrogen_bonds_accepted": 0, "angle_from_the_leaving_atom": 174}, {"atoms": "Si2–N3", "group": "NH(Si)", "length_ang": 1.702, "bond_order": 0.79, "charge": -1.2, "hydrogen_bonds_accepted": 0, "angle_from_the_leaving_atom": 83}, {"atoms": "Si2–N5", "group": "NH(Si)", "length_ang": 1.7, "bond_order": 0.83, "charge": -1.18, "hydrogen_bonds_accepted": 0, "angle_from_the_leaving_atom": 85}, {"atoms": "Si2–O12", "group": "O(P)", "length_ang": 1.624, "bond_order": 0.76, "charge": -0.99, "hydrogen_bonds_accepted": 0, "angle_from_the_leaving_atom": 79}], "other_imaginary_modes_counted_as_real_per_cm": ["12i"]}, {"point": "the products' complex", "molecules": "Si₃H₁₀PN₃O₄²⁻ + NH₄⁺ + 3 H₂O", "free_energy_at_25_C_kJ_per_mol": {"PBE0-D3(BJ)": -59.1, "r²SCAN-D4": -61.5, "LC-ωPBE-D3(BJ)": -59.5}, "centre": "Si2", "centre's_charge": 1.79, "centre's_neighbours": [{"atoms": "Si2–N7", "group": "NH₄, which leaves", "length_ang": 4.377, "bond_order": 0, "charge": -0.62, "hydrogen_bonds_accepted": 0}, {"atoms": "Si2–N1", "group": "NH₂", "length_ang": 1.723, "bond_order": 0.79, "charge": -1.02, "hydrogen_bonds_accepted": 1}, {"atoms": "Si2–N3", "group": "NH(Si)", "length_ang": 1.718, "bond_order": 0.76, "charge": -1.2, "hydrogen_bonds_accepted": 0}, {"atoms": "Si2–N5", "group": "NH(Si)", "length_ang": 1.712, "bond_order": 0.78, "charge": -1.19, "hydrogen_bonds_accepted": 0}, {"atoms": "Si2–O8", "group": "O(P)", "length_ang": 1.642, "bond_order": 0.71, "charge": -0.99, "hydrogen_bonds_accepted": 0}]}], "barrier": {"at_25_C_kJ_per_mol": {"ωB97M-V": 33.3, "PBE0-D3(BJ)": 31.2, "r²SCAN-D4": 31.0, "LC-ωPBE-D3(BJ)": 25.5}, "range_over_the_methods_kJ_per_mol": 28.3, "that_range_as_percent_of_ωB97M-V's_barrier": 85, "by_ωB97M-V_it_runs": "from the separate reactants to saddle 1", "its_parts_by_ωB97M-V_kJ_per_mol": {"energy_in_a_vacuum": 4.2, "the_continuum": -38.0, "zero_point_energy": 13.6, "thermal_enthalpy": 0.6, "minus_T_times_entropy": 53.0}, "the_same_rise_by_the_structures'_B3LYP-D4_kJ_per_mol": 34.2}, "rates": [{"celsius": 25, "barrier_by_ωB97M-V_kJ_per_mol": 33.3, "log10_of_the_rate_per_second_with_1_mol_per_L_of_etchant": {"ωB97M-V": 7.0, "PBE0-D3(BJ)": 7.3, "r²SCAN-D4": 7.4, "LC-ωPBE-D3(BJ)": 8.3, "ωB97M-V in C-PCM": 3.4}, "log10_of_the_dilute_rate_constant_from_the_separate_reactants_by_ωB97M-V_L_per_mol_s": 7.0}, {"celsius": 80, "barrier_by_ωB97M-V_kJ_per_mol": 44.0, "log10_of_the_rate_per_second_with_1_mol_per_L_of_etchant": {"ωB97M-V": 6.4, "PBE0-D3(BJ)": 6.7, "r²SCAN-D4": 6.7, "LC-ωPBE-D3(BJ)": 7.5, "ωB97M-V in C-PCM": 3.3}}, {"celsius": 160, "barrier_by_ωB97M-V_kJ_per_mol": 59.6, "log10_of_the_rate_per_second_with_1_mol_per_L_of_etchant": {"ωB97M-V": 5.8, "PBE0-D3(BJ)": 6.0, "r²SCAN-D4": 6.1, "LC-ωPBE-D3(BJ)": 6.7, "ωB97M-V in C-PCM": 3.3}}], "another_path": {"mechanism": "associative: the centre takes a new group, and the bond breaks afterwards", "points": ["the reactants' complex", {"point": "saddle 4", "what": "Between the two ends of its descents, Si2–O12 forms.", "unstable_mode_per_cm": "78i", "that_mode_mostly_changes": ["Si2–O12"], "free_energy_at_25_C_kJ_per_mol": {"ωB97M-V": 33.5, "PBE0-D3(BJ)": 31.9, "r²SCAN-D4": 29.3, "LC-ωPBE-D3(BJ)": 27.3}, "centre": "Si2", "centre's_charge": 1.73, "centre's_neighbours": [{"atoms": "Si2–N7", "group": "NH₃, which leaves", "length_ang": 1.854, "bond_order": 0.53, "charge": -0.78, "hydrogen_bonds_accepted": 0}, {"atoms": "Si2–N1", "group": "NH₂", "length_ang": 1.719, "bond_order": 0.82, "charge": -0.99, "hydrogen_bonds_accepted": 1, "angle_from_the_leaving_atom": 109}, {"atoms": "Si2–N3", "group": "NH(Si)", "length_ang": 1.745, "bond_order": 0.75, "charge": -1.19, "hydrogen_bonds_accepted": 0, "angle_from_the_leaving_atom": 99}, {"atoms": "Si2–N5", "group": "NH(Si)", "length_ang": 1.707, "bond_order": 0.83, "charge": -1.16, "hydrogen_bonds_accepted": 0, "angle_from_the_leaving_atom": 109}, {"atoms": "Si2–O12", "group": "O(P)", "length_ang": 2.368, "bond_order": 0.18, "charge": -1.02, "hydrogen_bonds_accepted": 1, "angle_from_the_leaving_atom": 81}]}, "intermediate 2", "saddle 2", "intermediate 3", "saddle 3", "the products' complex"], "barrier_at_25_C_kJ_per_mol": {"ωB97M-V": 33.5, "PBE0-D3(BJ)": 31.9, "r²SCAN-D4": 29.3, "LC-ωPBE-D3(BJ)": 27.3, "ωB97M-V in C-PCM": 49.7}}, "net_reaction": {"about": "That bond's reaction with the neutral reagent, between separate molecules in the continuum with no explicit water, each at 1 mol/L but for water, which is pure. The form of N[Si](N[SiH3])(N[SiH3])OP(=O)(O)O that is used has NH₃(Si) and O(P) in place of the named form's NH₂(Si) and OH(P), since none was found that is clearly lower by ωB97M-V. Against eight measured equilibria, ωB97M-V's net reactions are 28 kJ/mol (109%) too favourable for the four in which HF replaces a borate's OH, and 6 (47%) off on average for the rest.", "smiles": "N[Si](N)(N[SiH3])N[SiH3] + O=P(O)(O)O >> N + N[Si](N[SiH3])(N[SiH3])OP(=O)(O)O", "free_energy_at_25_C_kJ_per_mol": {"ωB97M-V": -69.9, "PBE0-D3(BJ)": -73.0, "r²SCAN-D4": -75.0, "LC-ωPBE-D3(BJ)": -75.9, "CCSD(T)": -70.6}}, "other_saddles_or_held_points": {"about": "These are the structures' own B3LYP-D4 energies, with no thermal terms, above the reactants' complex. None is on the paths above.", "list": [{"between": ["the products' complex", "intermediate 2"], "is_a_saddle": true, "energy_kJ_per_mol": -17.3, "changing_bonds_ang": ["Si–N 2.59"]}, {"between": ["intermediate 3", "intermediate 1"], "is_a_saddle": true, "energy_kJ_per_mol": -13.8, "changing_bonds_ang": ["N–H 1.35", "O–H 1.17"]}, {"between": ["the reactants' complex", "an adduct"], "is_a_saddle": true, "energy_kJ_per_mol": 40.0, "changing_bonds_ang": ["Si–O 2.38"]}, {"between": ["intermediate 1", "an adduct"], "is_a_saddle": true, "energy_kJ_per_mol": 43.0, "changing_bonds_ang": ["O–H 1.21", "O–H 1.22"]}]}, "starts_in_the_search": 9291, "series": ["Si–NH₂, with NH₂ or NHSiH₃ on the centre, in which what changes is the number of NHSiH₃ groups on the centre", "Si(NHSiH₃)₂(NH₂)–NH₂ with each etchant"], "structures_ang": {"the separate cluster": ["N -2.078 -1.458 -0.126", "Si -0.740 -0.382 -0.084", "N -0.831 1.268 -0.572", "N 0.408 -1.050 -1.188", "Si 1.712 -0.251 -1.990", "N -0.308 -0.267 1.584", "Si 0.581 0.983 2.375", "H -2.837 -1.350 0.543", "H -2.434 -1.792 -1.020", "H -0.946 1.498 -1.558", "H -1.343 1.936 0.000", "H 0.391 -2.064 -1.290", "H 2.580 0.507 -1.050", "H 2.537 -1.284 -2.667", "H 1.243 0.717 -3.017", "H -0.499 -1.092 2.153", "H 1.868 1.288 1.695", "H -0.177 2.261 2.452", "H 0.874 0.532 3.760"], "the reactants' complex": ["N -0.082 -0.001 2.800", "Si -0.719 0.481 1.280", "N -1.203 -0.860 0.370", "Si -2.685 -1.169 -0.461", "N -1.912 1.702 1.333", "Si -2.533 2.752 0.096", "N 0.740 1.172 0.439", "O 1.153 -2.492 -0.006", "P 2.367 -2.064 0.829", "O 2.766 -0.609 0.519", "O 1.873 -2.060 2.389", "O 3.522 -3.037 0.786", "O 0.562 -1.728 -2.460", "O 3.420 0.503 -1.868", "O 0.602 0.968 -2.385", "H -0.716 -0.522 3.409", "H 0.401 0.706 3.358", "H -0.445 -1.552 0.216", "H -3.850 -1.109 0.459", "H -2.944 -0.189 -1.549", "H -2.600 -2.525 -1.053", "H -2.324 1.839 2.259", "H -2.418 4.174 0.506", "H -1.726 2.514 -1.122", "H -3.961 2.476 -0.201", "H 0.584 1.283 -0.588", "H 1.045 2.079 0.812", "H 1.569 0.498 0.510", "H 1.196 -1.354 2.561", "H 0.850 -2.021 -1.543", "H 1.263 -2.031 -3.055", "H 3.212 0.040 -1.016", "H 2.547 0.800 -2.186", "H 0.508 -0.020 -2.467", "H -0.064 1.354 -2.972"], "saddle 1": ["N -0.532 1.131 -0.984", "Si 0.261 0.857 0.667", "N 0.623 2.508 1.093", "Si 1.923 3.526 0.590", "N -0.923 0.411 1.811", "Si -2.013 -0.935 1.897", "N 1.848 0.233 0.422", "O -0.208 -1.421 0.112", "P -0.496 -2.174 -1.206", "O -1.186 -1.216 -2.187", "O 0.952 -2.536 -1.854", "O -1.187 -3.496 -1.001", "O 2.373 -0.238 -2.313", "O 1.290 -2.938 1.795", "O -3.805 -0.624 -2.009", "H 0.094 1.654 -1.607", "H -1.370 1.713 -0.874", "H -0.134 3.010 1.558", "H 2.053 3.589 -0.893", "H 3.233 3.047 1.107", "H 1.674 4.894 1.106", "H -1.080 1.116 2.533", "H -1.451 -2.224 2.359", "H -2.957 -0.519 2.984", "H -2.864 -1.140 0.703", "H 1.955 -0.777 0.462", "H 2.593 0.676 0.958", "H -0.824 0.257 -1.505", "H 1.476 -1.723 -2.078", "H 2.247 0.097 -1.387", "H 1.867 0.372 -2.871", "H 0.708 -2.396 1.200", "H 0.717 -3.180 2.536", "H -4.015 -0.687 -1.065", "H -2.843 -0.870 -2.057"], "intermediate 1": ["N 1.650 0.497 -2.635", "Si 0.579 0.179 -0.908", "N 0.416 -1.484 -1.399", "Si -0.629 -2.674 -0.724", "N -0.571 1.360 -1.465", "Si -2.108 1.712 -0.769", "N 2.024 0.639 -0.026", "O -0.381 -0.128 0.563", "P -0.317 0.045 2.125", "O 0.442 -1.266 2.670", "O 0.499 1.266 2.484", "O -1.709 -0.020 2.697", "O 2.774 -1.618 1.362", "O 0.508 3.737 1.420", "O -3.617 -1.645 1.720", "H 1.112 0.263 -3.475", "H 1.941 1.474 -2.739", "H 0.851 -1.775 -2.272", "H -0.550 -3.861 -1.621", "H -2.059 -2.263 -0.681", "H -0.259 -3.126 0.638", "H -0.399 1.830 -2.352", "H -3.002 0.533 -0.640", "H -2.035 2.360 0.566", "H -2.775 2.678 -1.686", "H 1.838 1.130 0.851", "H 2.772 1.122 -0.520", "H 2.601 -0.833 0.758", "H 2.701 -2.397 0.790", "H 2.506 -0.065 -2.672", "H 1.324 -1.438 2.234", "H -0.369 3.886 1.038", "H 0.462 2.814 1.784", "H -2.893 -1.054 2.060", "H -3.330 -1.877 0.824"], "intermediate 2": ["N -1.488 1.174 -0.514", "Si -0.139 0.280 -1.178", "N -0.339 -1.419 -1.509", "Si 0.498 -2.723 -0.757", "N 1.312 1.096 -1.693", "Si 2.738 1.328 -0.754", "N -0.939 0.648 -3.038", "O 1.619 -0.203 2.694", "P 0.356 0.135 1.947", "O 0.596 -0.069 0.407", "O -0.721 -0.984 2.369", "O -0.232 1.505 2.209", "O -3.070 -0.417 1.150", "O -2.803 1.674 3.013", "O 3.312 -2.158 1.955", "H -1.268 1.681 0.346", "H -2.029 1.781 -1.126", "H -0.805 -1.688 -2.373", "H 1.971 -2.519 -0.687", "H 0.038 -3.055 0.612", "H 0.264 -3.925 -1.605", "H 1.363 1.464 -2.641", "H 3.687 2.090 -1.615", "H 3.424 0.073 -0.356", "H 2.527 2.131 0.478", "H -0.397 0.206 -3.788", "H -1.897 0.297 -3.127", "H -0.976 1.648 -3.257", "H -1.609 -0.867 1.926", "H -3.230 0.293 1.810", "H -2.603 0.076 0.418", "H -1.846 1.655 2.736", "H -3.129 2.544 2.737", "H 3.148 -2.312 1.012", "H 2.668 -1.441 2.199"], "saddle 2": ["N -0.645 -2.226 -0.379", "Si 0.506 -0.984 -0.998", "N -0.072 0.339 -1.952", "Si -0.251 1.974 -1.417", "N 2.177 -1.337 -0.727", "Si 3.185 -0.737 0.542", "N 0.629 -2.075 -2.743", "O -0.382 -1.760 2.061", "P -0.313 -0.193 1.894", "O 0.542 0.437 2.964", "O -1.729 0.373 1.817", "O 0.383 -0.004 0.476", "O -2.299 2.959 2.142", "O -3.293 -0.546 -0.177", "O 0.404 3.174 3.002", "H -0.527 -3.171 -0.745", "H -0.524 -2.152 0.978", "H -0.153 0.223 -2.959", "H -0.507 2.776 -2.647", "H 0.960 2.537 -0.769", "H -1.402 2.195 -0.510", "H 2.676 -1.894 -1.418", "H 3.233 0.745 0.620", "H 4.561 -1.216 0.238", "H 2.821 -1.251 1.884", "H 1.277 -1.661 -3.421", "H -0.279 -2.145 -3.213", "H 0.948 -3.037 -2.589", "H -1.624 -1.954 -0.536", "H -2.093 1.992 1.999", "H -2.380 3.322 1.248", "H -3.103 0.020 -0.940", "H -2.720 -0.184 0.552", "H -0.529 3.271 2.715", "H 0.522 2.191 3.006"], "intermediate 3": ["N 0.658 -0.793 -2.160", "Si 0.658 -0.075 -0.321", "N 0.109 1.456 -0.921", "Si -0.086 3.025 -0.223", "N 2.341 -0.445 -0.137", "Si 3.519 -0.094 1.079", "N 0.500 0.545 1.545", "O -2.772 -2.007 -0.417", "P -1.896 -1.451 0.703", "O -1.717 -2.423 1.866", "O -2.314 -0.048 1.151", "O -0.416 -1.295 0.049", "O -2.248 -0.693 -2.662", "O 0.525 -1.872 3.216", "O -3.438 1.324 -0.931", "H 0.949 -1.775 -2.180", "H -0.310 -0.773 -2.529", "H -0.096 1.475 -1.920", "H -0.417 3.968 -1.317", "H -1.163 3.075 0.801", "H 1.157 3.481 0.456", "H 2.764 -0.907 -0.942", "H 3.446 1.327 1.512", "H 3.357 -0.920 2.305", "H 4.858 -0.363 0.502", "H 0.702 -0.232 2.202", "H 1.029 1.363 1.861", "H -0.506 0.731 1.689", "H 1.257 -0.290 -2.821", "H -2.479 -1.251 -1.859", "H -2.714 -1.099 -3.407", "H -0.311 -2.131 2.730", "H 1.202 -2.488 2.900", "H -3.041 0.868 -0.143", "H -3.107 0.787 -1.676"], "saddle 3": ["N 0.506 -0.708 -2.317", "Si 0.547 -0.117 -0.533", "N -0.137 1.429 -0.725", "Si 0.604 2.974 -0.520", "N 2.226 -0.177 -0.270", "Si 3.227 0.152 1.105", "N 0.419 0.489 2.005", "O -2.569 -2.377 -0.563", "P -1.872 -1.688 0.603", "O -1.622 -2.602 1.792", "O -2.506 -0.353 0.987", "O -0.372 -1.327 0.040", "O -2.314 -0.833 -2.748", "O 0.816 -3.003 2.810", "O -3.144 1.235 -1.024", "H 1.010 -0.091 -2.963", "H 0.881 -1.654 -2.446", "H -1.150 1.462 -0.886", "H -0.209 3.975 -1.255", "H 0.689 3.411 0.900", "H 1.985 2.958 -1.060", "H 2.768 -0.441 -1.095", "H 3.093 1.538 1.615", "H 3.006 -0.788 2.232", "H 4.623 -0.029 0.629", "H 0.700 1.393 2.390", "H -0.601 0.509 1.923", "H 0.634 -0.216 2.713", "H -0.495 -0.736 -2.625", "H -2.662 -0.003 -2.359", "H -2.441 -1.479 -1.996", "H -0.073 -2.816 2.397", "H 1.430 -2.405 2.361", "H -3.003 0.640 -0.226", "H -3.995 1.677 -0.889"], "the products' complex": ["N -1.308 0.957 -2.110", "Si 0.109 0.554 -1.215", "N 1.617 0.579 -2.038", "Si 2.820 -0.662 -2.006", "N 0.220 1.668 0.079", "Si 1.653 2.497 0.577", "N -0.370 0.204 3.121", "O -0.014 -1.027 -0.790", "P -0.758 -1.990 0.294", "O -1.555 -2.988 -0.526", "O -1.647 -1.068 1.144", "O 0.367 -2.621 1.104", "O -3.422 0.457 -0.217", "O -3.872 -2.027 -1.581", "O 2.068 -1.004 2.322", "H -1.393 1.924 -2.427", "H -1.573 0.332 -2.872", "H 1.830 1.395 -2.612", "H 2.411 -1.893 -2.733", "H 4.040 -0.122 -2.658", "H 3.154 -1.060 -0.615", "H -0.484 1.221 3.085", "H 2.138 3.480 -0.428", "H 1.332 3.230 1.829", "H 2.773 1.560 0.847", "H -0.945 -0.268 2.350", "H -0.664 -0.132 4.043", "H -2.840 -0.098 0.366", "H -2.786 0.746 -0.914", "H 0.626 -0.057 2.954", "H 1.470 -1.632 1.816", "H -3.033 -2.414 -1.220", "H -3.886 -1.135 -1.175", "H 2.562 -0.525 1.640", "H -0.641 1.922 0.564"], "saddle 4": ["N 0.335 -0.322 1.579", "Si -0.444 0.904 0.659", "N 0.024 2.324 1.558", "Si 1.464 2.641 2.453", "N -2.100 1.174 0.350", "Si -3.182 0.445 -0.794", "N 0.525 1.196 -0.894", "O -1.517 -2.701 -2.421", "P -0.495 -1.869 -1.693", "O 0.353 -0.951 -2.585", "O 0.516 -2.941 -1.002", "O -1.094 -1.032 -0.538", "O 2.552 -1.602 0.259", "O 3.008 -0.720 -2.325", "O -2.278 -2.649 1.305", "H 0.477 -0.127 2.569", "H 0.004 -1.275 1.460", "H -0.541 3.154 1.380", "H 1.569 1.777 3.660", "H 1.448 4.061 2.882", "H 2.697 2.397 1.652", "H -2.484 1.989 0.828", "H -4.341 1.394 -0.798", "H -3.769 -0.863 -0.427", "H -2.695 0.421 -2.193", "H 0.449 0.437 -1.621", "H 0.228 2.076 -1.331", "H 1.524 1.307 -0.688", "H 1.269 -2.508 -0.519", "H 1.939 -0.990 0.730", "H 2.815 -1.143 -0.571", "H 2.030 -0.825 -2.488", "H 3.195 0.212 -2.510", "H -1.873 -2.056 0.621", "H -1.608 -3.332 1.455"]}, "run_times": ["search by a learned potential (OrbMol-v2) plus a model of solvation (35 atoms): 1,163 s on 32 vCPUs (AMD EPYC).", "convergence of saddles, with the descents to their ends, by B3LYP-D4 in C-PCM water, in PySCF, 8 runs (35 atoms): 723 to 1,385 s each on 16 vCPUs (AMD EPYC, Intel Xeon).", "relaxation of the lowest candidates by B3LYP-D4 in C-PCM water, in PySCF, 6 runs (35 atoms): 103 to 1,433 s each on 16 vCPUs (AMD EPYC, Intel Xeon).", "vibrations by B3LYP-D4 in C-PCM water, in PySCF, 9 runs (35 atoms): 1,188 to 3,378 s each on 32 vCPUs (AMD EPYC, Intel Xeon).", "def2-TZVPD single points in PySCF, in four functionals in SMD water, and in ωB97M-V also in C-PCM and a vacuum, 11 runs (35 atoms): 1,012 to 1,492 s each on 8 vCPUs (AMD EPYC, Intel Xeon).", "search by a learned potential (OrbMol-v2) plus a model of solvation, 3 runs (16 to 23 atoms): 412 to 451 s each on 16 vCPUs (AMD EPYC).", "relaxation of the lowest candidates by B3LYP-D4 in C-PCM water, in PySCF, 2 runs (19 to 23 atoms): 219 to 446 s each on 8 vCPUs (AMD EPYC).", "vibrations by B3LYP-D4 in C-PCM water, in PySCF, 3 runs (16 to 23 atoms): 207 to 610 s each on 16 vCPUs (AMD EPYC).", "relaxation of the lowest candidates by B3LYP-D4 in C-PCM water, in PySCF, 3 runs (4 to 16 atoms): 19 to 199 s each on 4 vCPUs (AMD EPYC, Intel Xeon).", "search by a learned potential (OrbMol-v2) plus a model of solvation, 2 runs (4 to 8 atoms): 14 to 161 s each on 4 vCPUs (AMD EPYC).", "vibrations by B3LYP-D4 in C-PCM water, in PySCF, 2 runs (4 to 8 atoms): 12 to 79 s each on 4 vCPUs (AMD EPYC).", "def2-TZVPD single points in PySCF, in four functionals in SMD water, and in ωB97M-V also in C-PCM and a vacuum, 5 runs (4 to 23 atoms): 14 to 832 s each on 4 vCPUs (AMD EPYC)."]}